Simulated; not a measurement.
{"formula": "MgNi2Sb", "space_group": "Fm-3m", "property": "surface energy and work function", "of": {"face": "(1 1 1)", "termination": "half a plane of Mg, with Ni at 0.88 Å beneath it as cut"}, "method": {"name": "r²SCAN on a slab", "program": "dft"}, "notes": ["The cut leaves half of one plane on each side, and a face that ends in a whole plane can have very different values.", "The cut breaks 24.7 Mg–Ni (2.65 Å), 18.6 Mg–Sb (3.06 Å) and 12.4 Ni–Sb (2.65 Å) bonds per nm², besides 18.6 Ni–Ni (3.06 Å) contacts, for the two new faces together.", "The slab is bare and stoichiometric. A learned potential (PET-OMat) chose its cut and starting positions, from which r²SCAN relaxed it.", "The values leave out spin–orbit coupling."], "caution": "Some of these results are doubtful; see the notes after them.", "values": {"surface_energy_J_per_m2": null, "work_function_eV": null}, "structure": {"cell": {"a": 6.111}, "sites": [["Mg", "4a", 0, 0, 0], ["Ni", "8c", 0.25, 0.25, 0.25], ["Sb", "4b", 0.5, 0.5, 0.5]], "relaxed_in": "r²SCAN", "starting_structure": "a measured one from the Crystallography Open Database", "slab": {"atoms": 32, "thickness_A": 14.1, "surface_cell": {"a": 4.32, "b": 7.48, "gamma": 90.0}}}, "ground_state": {"method": "r²SCAN", "program": "dft", "energy_above_hull_meV_per_atom": 127, "magnetic_order": "none"}, "notes_on_the_results": {"notes": ["More than 3.5 Å below the face, neighbouring atoms move 1.5 Å against each other as the slab relaxes, so it may no longer be a piece of this crystal. So its figures are unreliable, and none is given as a value.", "The remaining notes are on the crystal's structure and ground state.", "Learned potentials relaxed some other structures of this formula and put them higher, and DFT didn't calculate them, so one may still be lower."], "on_the_method": {"known_error": "None applies, since it gives no value."}}, "run_times": {"this_property": ["The learned potential PET-OMat, first guess at the structure, which DFT may not use (4 atoms): 10 s on 4 vCPUs (AMD EPYC).", "The learned potential PET-OMat, screening and relaxations of candidate slabs, 3 runs (at most 112 atoms): from 26 s (1 face) to 3.1 min (8 faces) on 16 vCPUs, summing to 4.2 min.", "r²SCAN relaxation in a fixed cell (28 atoms, 54 k-points, cell with vacuum, 5 steps): 39 s on 16 vCPUs (AMD EPYC).", "r²SCAN single point, 2 runs: 96 s (4 atoms, 3,510 k-points) and 3.8 min (28 atoms, 117 k-points, cell with vacuum) on 4 vCPUs (Intel Xeon).", "r²SCAN relaxation in a fixed cell, 4 runs (cell with vacuum): from 15 s (16 atoms, 81 k-points, 5 steps) to 1.9 min (32 atoms, 45 k-points, 18 steps) on 16 vCPUs (AMD EPYC), summing to 3.7 min.", "r²SCAN single point, 3 runs: from 26 s (4 atoms, 3,211 k-points) to 41 s (8 atoms, 1,782 k-points) on 4 vCPUs (AMD EPYC), summing to 97 s.", "r²SCAN single point, 4 runs: from 37 s (8 atoms, 1,976 k-points) to 51 s (32 atoms, 104 k-points, cell with vacuum) on 16 vCPUs (AMD EPYC), summing to 2.9 min.", "Together these used 3.5 vCPU-hours.", "These runs were for 5 cuts of its faces together."]}}